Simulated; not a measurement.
{"formula": "Cu4IBr2Cl", "space_group": "I-42m", "property": "refractive index and optical absorption", "method": {"name": "r²SCAN by independent particles, moved to HSE06's gap, without excitons, local fields, phonons or spin–orbit coupling", "program": "dft", "known_error": "In our tests on 54 crystals with direct gaps over 1.2 eV, it missed the refractive index measured below the gap by 3% on average, while Abbe numbers were about a quarter too high, and absorption near the edge was often only half the measured."}, "notes": ["The onsets share the error of HSE06's gap. In our tests on 80 compounds of Cu or Ag, HSE06 missed the measured gap by 0.35 eV on average, and was usually too narrow.", "The remaining notes are on the crystal's structure and ground state.", "r²SCAN binds monovalent Cu in halides too weakly against divalent Cu and the metal, by 0.3 to 0.5 eV for each Cu atom in our tests against measurement. So it makes the real CuCl, CuBr and CuI unstable, and halides with less Cu too stable.", "r²SCAN puts Cu's and Ag's filled d levels too high, so such a compound's gap is typically 1 to 2 eV too narrow, and can close."], "caution": "Some of these results are doubtful; see the notes after them.", "structure": {"cell": {"a": 5.653, "c": 11.435}, "sites": [["Cu", "8i", 0.2315, 0.2315, 0.376], ["I", "2a", 0, 0, 0], ["Br", "4d", 0, 0.5, 0.25], ["Cl", "2b", 0, 0, 0.5]], "relaxed_in": "r²SCAN", "starting_structure": "a calculated one from the Alexandria database"}, "values": {"refractive_index_at_long_wavelengths": 2.14, "electronic_permittivity": 4.57, "refractive_index_at_589_nm": 2.26, "refractive_index_at_589_nm_by_polarisation": {"across c": 2.26, "along c": 2.27}, "birefringence_at_long_wavelengths": 0.006, "birefringence_at_589_nm": 0.01, "abbe_number": null, "onset_of_direct_absorption_at_1_per_μm_eV": 2.38, "onset_above_band_gap_eV": 0.01, "onset_of_direct_absorption_at_10_per_μm_eV": 4.28, "direct_absorption_at_589_nm_per_μm": 0, "efficiency_of_an_ideal_solar_cell_0.5_μm_thick_by_direct_absorption_percent": 14.4}, "ground_state": {"method": "r²SCAN", "program": "dft", "energy_above_hull_meV_per_atom": 50, "magnetic_order": "none"}, "notes_on_the_results": {"notes": ["Every transition is moved up by 1.24 eV, which makes the least direct gap 2.37 eV, as in HSE06. That is also its band gap.", "The transition across r²SCAN's least direct gap, at Γ, is allowed: its Kane energy 2|p|²/m is 2.48 eV, as a mean over polarisations (2.4 across c and 2.6 along c). That is summed over the 3 transitions within about 0.03 eV of the lowest.", "Up to 9 eV, the mean ε₂, smoothed by 0.1 eV, has peaks of 2.4 at 4.8 eV and 4.6 at 6.6 eV.", "The mean index rises by 0.1167 from 656 to 486 nm, for an Abbe number of 10.8, which doesn't count, since the crystal absorbs at or near those wavelengths.", "Sunlight (AM1.5G) offers 8.0 mA/cm² above the band gap of 2.37 eV, of which a film 500 nm thick on a mirror, with no reflection at its front, absorbs 7.6. With only the radiative loss of a perfect absorber with that gap, a film's efficiency would be 14.4%. That is as uncertain as the absorption near the edge.", "The shift exceeds the gap that it corrects, so the strength of the absorption near the edge is uncertain.", "Spin–orbit coupling, which is left out, narrows the least direct gap by 0.09 eV, and may move the onsets by as much."]}, "run_times": {"this_property": ["HSE06 single point with band energies (8 atoms, 75 k-points, bands at 2 k-points): 32 s on 16 vCPUs (Intel Xeon).", "r²SCAN single point with independent-particle optics (8 atoms, 5×5×5 k-mesh, 92 bands, k·p interpolation between the k-points): 41 s on 4 vCPUs (Intel Xeon).", "r²SCAN single point with independent-particle optics (8 atoms, 5×5×5 k-mesh, 1 k-point for the optics, 13 empty bands): 18 s on 4 vCPUs (Intel Xeon).", "Together these used 12 vCPU-minutes."]}}